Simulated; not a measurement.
{"formula": "CuAu2", "space_group": "I4/mmm", "property": "plasma frequency and Fermi velocity", "method": {"name": "r²SCAN", "program": "The DFT code and BoltzTraP2 26.3.1", "known_error": "In our tests on 28 metals, its plasma frequencies missed the measured ones by 13% in the median and were mostly too high, most of all in the magnets Fe and FeSn, at 1.7 and 2.6 times the measured."}, "notes": ["BoltzTraP2 interpolated the bands from 2397 irreducible k-points. The sums over the Fermi surface are at 300 K, without spin–orbit coupling. The plasma frequency is Drude's, unscreened. All electrons are taken to have one mean free path λ, which isn't calculated. Correlations that make electrons heavier are left out."], "structure": {"cell": {"a": 2.853, "c": 11.478}, "sites": [["Cu", "2a", 0, 0, 0], ["Au", "4e", 0, 0, 0.3457]], "relaxed_in": "r²SCAN", "starting_structure": "a calculated one from the Alexandria database"}, "values": {"plasma_frequency_eV": 8.38, "rms_fermi_velocity_1e5_m_per_s": 12.1, "resistivity_times_mean_free_path_1e-16_ohm_m2": 8.74, "lowest_plasma_frequency_eV": 8.23, "highest_plasma_frequency_eV": 8.45, "resistivity_times_mean_free_path_along_best_axis_1e-16_ohm_m2": 8.49, "resistivity_times_mean_free_path_along_worst_axis_1e-16_ohm_m2": 9.27}, "ground_state": {"method": "r²SCAN", "program": "dft", "energy_above_hull_meV_per_atom": 0, "magnetic_order": "none"}, "notes_on_the_results": {"notes": ["The plasma frequency is 8.45 eV in the ab plane and 8.23 along c, with a root mean square of 8.38. On their own k-mesh, these sums have 0.28 states per eV and atom at the Fermi level.", "The resistivity times λ is 8.49 × 10⁻¹⁶ Ω m² in the ab plane and 9.27 along c, with a harmonic mean of 8.74.", "The remaining notes are on the crystal's structure and ground state.", "The crystal's relaxation began in space group C2/m with 6 atoms in the primitive cell, and ended within 0.03 Å of the higher symmetry of space group I4/mmm."]}, "run_times": {"this_property": ["r²SCAN single point with band energies, 8 runs (3 atoms, 1,125 k-points): from 7 s (bands at 157 k-points) to 15 s (bands at 1,199 k-points) on 4 vCPUs (AMD EPYC), summing to 89 s.", "BoltzTraP2, band interpolation and Boltzmann transport, 4 runs (3 atoms, 3 bands): from 6 s (157 irreducible k-points) to 40 s (2,397 irreducible k-points) on 4 vCPUs (AMD EPYC), summing to 62 s.", "Together these used 10 vCPU-minutes."]}}